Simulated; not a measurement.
{"formula": "NaLi3(NH2)4", "space_group": "I-4", "property": "infrared spectrum", "method": {"name": "r²SCAN, from the harmonic vibrations at Γ and the Born charges", "program": "dft", "known_error": "In our tests of r²SCAN on 200 measured infrared and Raman lines of 41 crystals, half of the frequencies were within 1.6% and nine in ten within 7%, soft ones worst, but no intensity was compared with a measurement."}, "notes": ["By symmetry, the optical modes are 10A, seen in Raman spectra alone; and 11B + 12E, seen in both Raman and infrared spectra.", "Only a few kinds of bond are examined in naming a mode's motion, so it may also stretch others.", "The lines are at their harmonic, transverse frequencies. Stability away from Γ wasn't calculated. Intensities are areas, averaged over directions and for a mole of the formula as it's written. A relative one has the largest as 100, and is null where symmetry forbids the line. Brackets give the direction of the field that is absorbed. Only the main shares of the kinetic energy are given.", "Harmonic stretches of bonds to H lie several per cent above the real ones.", "The remaining notes are on the crystal's structure and ground state.", "The gap in r²SCAN is typically 20 to 30% too narrow, by our tests."], "structure": {"cell": {"a": 4.993, "c": 11.474}, "sites": [["Na", "2a", 0, 0, 0], ["Li", "2c", 0, 0.5, 0.25], ["Li", "4e", 0, 0, 0.2386], ["N", "8g", 0.2322, 0.2584, 0.3519], ["H", "8g", 0.0771, 0.6767, 0.6383], ["H", "8g", 0.0958, 0.2566, 0.4184]], "relaxed_in": "r²SCAN", "starting_structure": "a calculated one from the Materials Project"}, "values": {"infrared_active_lines": 23, "strongest_line_cm-1": 381, "its_intensity_km_per_mol": 1775, "total_intensity_km_per_mol": 3603, "highest_polar_longitudinal_frequency_cm-1": 3486, "lines": [{"frequency_cm-1": 85, "symmetry": "E (⊥ c)", "relative_intensity": 0, "raman_active": true, "kinetic_energy": "H 43%, N 34%"}, {"frequency_cm-1": 166, "symmetry": "E (⊥ c)", "relative_intensity": 2, "raman_active": true, "kinetic_energy": "Na 54%, N 17%"}, {"frequency_cm-1": 190, "symmetry": "B (∥ c)", "relative_intensity": 1, "raman_active": true, "kinetic_energy": "N 52%, H 27%, Li 16%", "motion": "shifts NH₂ groups"}, {"frequency_cm-1": 220, "symmetry": "A", "relative_intensity": null, "raman_active": true, "kinetic_energy": "N 73%, H 26%", "motion": "shifts NH₂ groups"}, {"frequency_cm-1": 242, "symmetry": "B (∥ c)", "relative_intensity": 8, "raman_active": true, "kinetic_energy": "Na 62%, N 32%"}, {"frequency_cm-1": 269, "symmetry": "E (⊥ c)", "relative_intensity": 4, "raman_active": true, "kinetic_energy": "N 52%, H 40%"}, {"frequency_cm-1": 284, "symmetry": "A", "relative_intensity": null, "raman_active": true, "kinetic_energy": "N 71%, Li 15%", "motion": "shifts NH₂ groups"}, {"frequency_cm-1": 287, "symmetry": "E (⊥ c)", "relative_intensity": 10, "raman_active": true, "kinetic_energy": "N 73%, Li 16%", "motion": "shifts NH₂ groups"}, {"frequency_cm-1": 319, "symmetry": "B (∥ c)", "relative_intensity": 0, "raman_active": true, "kinetic_energy": "H 53%, N 34%", "motion": "turns NH₂ groups"}, {"frequency_cm-1": 323, "symmetry": "E (⊥ c)", "relative_intensity": 0, "raman_active": true, "kinetic_energy": "Li 63%, H 21%, N 16%"}, {"frequency_cm-1": 338, "symmetry": "A", "relative_intensity": null, "raman_active": true, "kinetic_energy": "N 87%", "motion": "shifts NH₂ groups"}, {"frequency_cm-1": 349, "symmetry": "B (∥ c)", "relative_intensity": 1, "raman_active": true, "kinetic_energy": "N 86%", "motion": "shifts NH₂ groups"}, {"frequency_cm-1": 366, "symmetry": "A", "relative_intensity": null, "raman_active": true, "kinetic_energy": "Li 70%, N 19%"}, {"frequency_cm-1": 381, "symmetry": "E (⊥ c)", "relative_intensity": 100, "raman_active": true, "kinetic_energy": "Li 52%, N 29%, H 19%"}, {"frequency_cm-1": 393, "symmetry": "B (∥ c)", "relative_intensity": 5, "raman_active": true, "kinetic_energy": "Li 78%"}, {"frequency_cm-1": 422, "symmetry": "A", "relative_intensity": null, "raman_active": true, "kinetic_energy": "H 80%, N 15%", "motion": "turns NH₂ groups"}, {"frequency_cm-1": 472, "symmetry": "B (∥ c)", "relative_intensity": 38, "raman_active": true, "kinetic_energy": "Li 46%, H 37%, N 16%"}, {"frequency_cm-1": 507, "symmetry": "E (⊥ c)", "relative_intensity": 0, "raman_active": true, "kinetic_energy": "Li 66%, H 30%"}, {"frequency_cm-1": 538, "symmetry": "A", "relative_intensity": null, "raman_active": true, "kinetic_energy": "H 92%", "motion": "turns NH₂ groups"}, {"frequency_cm-1": 555, "symmetry": "E (⊥ c)", "relative_intensity": 8, "raman_active": true, "kinetic_energy": "H 79%, Li 18%", "motion": "turns NH₂ groups"}, {"frequency_cm-1": 597, "symmetry": "B (∥ c)", "relative_intensity": 4, "raman_active": true, "kinetic_energy": "H 96%", "motion": "turns NH₂ groups"}, {"frequency_cm-1": 669, "symmetry": "E (⊥ c)", "relative_intensity": 3, "raman_active": true, "kinetic_energy": "H 64%, Li 35%", "motion": "turns NH₂ groups"}, {"frequency_cm-1": 689, "symmetry": "A", "relative_intensity": null, "raman_active": true, "kinetic_energy": "H 85%", "motion": "turns NH₂ groups"}, {"frequency_cm-1": 719, "symmetry": "B (∥ c)", "relative_intensity": 0, "raman_active": true, "kinetic_energy": "H 71%, Li 23%", "motion": "turns NH₂ groups"}, {"frequency_cm-1": 1517, "symmetry": "E (⊥ c)", "relative_intensity": 6, "raman_active": true, "kinetic_energy": "H 92%", "motion": "bends NH₂ groups"}, {"frequency_cm-1": 1568, "symmetry": "B (∥ c)", "relative_intensity": 5, "raman_active": true, "kinetic_energy": "H 92%", "motion": "bends NH₂ groups"}, {"frequency_cm-1": 1588, "symmetry": "A", "relative_intensity": null, "raman_active": true, "kinetic_energy": "H 92%", "motion": "bends NH₂ groups"}, {"frequency_cm-1": 3400, "symmetry": "E (⊥ c)", "relative_intensity": 3, "raman_active": true, "kinetic_energy": "H 95%", "motion": "stretches N–H symmetrically"}, {"frequency_cm-1": 3404, "symmetry": "A", "relative_intensity": null, "raman_active": true, "kinetic_energy": "H 95%", "motion": "stretches N–H symmetrically"}, {"frequency_cm-1": 3405, "symmetry": "B (∥ c)", "relative_intensity": 3, "raman_active": true, "kinetic_energy": "H 95%", "motion": "stretches N–H symmetrically"}, {"frequency_cm-1": 3479, "symmetry": "E (⊥ c)", "relative_intensity": 0, "raman_active": true, "kinetic_energy": "H 92%", "motion": "stretches N–H antisymmetrically"}, {"frequency_cm-1": 3486, "symmetry": "B (∥ c)", "relative_intensity": 0, "raman_active": true, "kinetic_energy": "H 92%", "motion": "stretches N–H antisymmetrically"}, {"frequency_cm-1": 3488, "symmetry": "A", "relative_intensity": null, "raman_active": true, "kinetic_energy": "H 93%", "motion": "stretches N–H antisymmetrically"}]}, "ground_state": {"method": "r²SCAN", "program": "dft", "energy_above_hull_meV_per_atom": 0, "magnetic_order": "none"}, "notes_on_the_results": {"notes": ["The Born charges, as means over directions and each element's atoms, are 0.95 for Na, 0.90 for Li, −1.15 for N and 0.12 for H. A line's dipole needn't follow from the mean Born charges, since their principal values run from −1.50 to −0.92 for N and from −0.18 to 0.32 for H."]}, "run_times": {"this_property": ["r²SCAN DFPT Γ-point phonons, permittivity and Born charges with their ground state (16 atoms, 75 k-points, further k-points of its own for the field's response): 18 s on 16 vCPUs (AMD EPYC)."]}}